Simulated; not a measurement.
{"formula": "CsMnICl6", "space_group": "C2", "property": "relaxed structure and formation energy", "method": {"name": "r²SCAN+U+rVV10 (U = 1.7 eV on Mn)", "program": "dft", "known_error": "On oxides and halides with a U in our tests, it missed measured formation enthalpies by 0.03 eV per atom and volumes by 2% on average. Its competing phases and elements may have used any of our builds. Put on one zero, their energies agreed within 0.13 meV per atom in nine of ten, but about one magnetic run in fifty ended in another state."}, "notes": ["A learned potential took the relaxation's first steps, and DFT finished it. No distortion of lower symmetry was looked for, except any that an order of spins or orbitals brings, so the crystal may be unstable against one.", "The values with spin–orbit coupling rest on a further run, with no atom moved and the spins started along c. All the others leave it out.", "The hull is built from a list of measured and predicted phases of these elements, in the same method. Most of those were relaxed by a learned potential and then loosely by DFT, which in a few left the potential's cell as it was.", "The energies of the metals with a U, and of O₂, F₂ and Cl₂, each have a shift that is fitted to measured formation enthalpies.", "A label such as Cl1 counts that element's sites, in the structure's order.", "The formation energy is relative to bcc Cs, Mn's fitted energy, solid I₂ and Cl₂'s fitted energy.", "Our list of phases has no other structure of this formula, so none was compared.", "In our tests on five chlorides and bromides, the gap in r²SCAN with a U was up to 1.5 eV too narrow.", "r²SCAN+U+rVV10 can choose the wrong magnetic order, or give one to a crystal that really has none."], "caution": "Some of these results are doubtful; see the notes after them.", "values": {"formation_energy_eV_per_atom": -1.089, "energy_above_hull_meV_per_atom": 140, "band_gap_eV": 0.67, "gap_is_direct": true, "least_direct_gap_eV": 0.67, "density_g_per_cm3": 3.1, "volume_Å3_per_atom": 31.43, "magnetic_order": "ferromagnetic", "kind_of_order_is_decided_in_this_method": false, "net_moment_μB_per_formula_unit": 3.0, "formation_energy_with_spin_orbit_eV_per_atom": -1.094, "band_gap_with_spin_orbit_eV": 0.58, "dimensions_of_bonding": 3, "is_polar": true, "nearest_neighbours_Å": {"Mn–Cl": 2.27, "I–Cl": 2.52, "Cs–Cl": 3.37}, "neighbours": {"Cs": "8 Cl (6 at 3.37 to 3.59 and 2 at 4.21 Å) and 2 I at 3.92 Å [2 more Cl at 4.36 Å]", "Mn": "6 Cl (2 at 2.27, 2 at 2.28 and 2 at 2.77 Å) [MnCl₆ octahedron, uneven bonds, angles 86 to 96°]", "I": "2 Cl at 2.52 Å (159° apart) and 2 Cs at 3.92 Å", "Cl1": "1 Mn at 2.28 Å and 1 Cs at 3.37 Å", "Cl2": "1 Mn at 2.27 Å and 2 Cs at 3.47 and 4.21 Å", "Cl3": "1 I at 2.52 Å, 1 Mn at 2.77 Å (I–Cl–Mn 108°) and 1 Cs at 3.59 Å"}, "lowest_mixture_of_other_formulas": [{"formula": "CsICl4", "space_group": "C2/c", "share_of_atoms": 0.667, "formation_energy_eV_per_atom": -1.027, "structure_is_from": "Alexandria"}, {"formula": "MnCl2", "space_group": "R-3m", "share_of_atoms": 0.333, "formation_energy_eV_per_atom": -1.635, "structure_is_from": "the Materials Project"}], "energy_above_that_mixture_meV_per_atom": 140}, "structure": {"cell": {"a": 8.481, "b": 9.692, "c": 7.094, "beta": 104.05}, "sites": [["Cs", "2a", 0, 0, 0], ["Mn", "2b", 0, 0.618, 0.5], ["I", "2b", 0, 0.1719, 0.5], ["Cl", "4c", 0.1272, 0.4496, 0.7061], ["Cl", "4c", 0.1482, 0.7792, 0.6979], ["Cl", "4c", 0.2255, 0.6236, 0.2756]], "relaxed_in": "r²SCAN+U+rVV10 (U = 1.7 eV on Mn)", "before_relaxation": {"source": "a calculated one from the Alexandria database", "space_group": "C2", "cell": {"a": 8.336, "b": 12.347, "c": 7.011, "beta": 102.38}, "sites": [["Cs", "2a", 0, 0, 0], ["Mn", "2b", 0, 0.694, 0.5], ["I", "2b", 0, 0.2006, 0.5], ["Cl", "4c", 0.1323, 0.5639, 0.6972], ["Cl", "4c", 0.1433, 0.8216, 0.6949], ["Cl", "4c", 0.2013, 0.6957, 0.3054]]}}, "notes_on_the_results": {"notes": ["The crystal's relaxation moved far from the starting structure.", "The magnetic order is undecided, since the lowest states are too close to rank with confidence.", "Occupations of the d shells' natural orbitals, out of 1 for each spin, with U = 1.7 eV on Mn: Mn, majority 1.00 × 2, 0.99 × 2, 0.61 and minority 0.27, 0.11, 0.08, 0.06 × 2.", "The electrons with a U may settle in several states, and this is the lowest that a search found in this cell.", "The band gap is direct, at the zone-boundary point k = (0.5, 0.5, −0.5). Both edges of the gap belong to the majority spin. Here k is in the reciprocal axes of the conventional cell."]}, "run_times": {"relaxation_and_ground_state": ["The learned potential PET-OMat, first guess at the structure, which DFT may not use (9 atoms): 7 s on 4 vCPUs (AMD EPYC).", "r²SCAN+U+rVV10 single point, 9 runs (9 atoms, spin-polarised): from 19 s (18 k-points, light settings) to 30 s (30 k-points) on 4 vCPUs (Intel Xeon), summing to 3.5 min.", "r²SCAN+U+rVV10 single point, 13 runs (spin-polarised): from 10 s (9 atoms, 60 k-points, light settings) to 32 s (9 atoms, 144 k-points) on 16 vCPUs, summing to 3.8 min.", "r²SCAN+U+rVV10 relaxation, 2 runs (9 atoms, spin-polarised): 21 s (75 k-points, 2 steps) and 33 s (60 k-points, 16 steps) on 16 vCPUs.", "r²SCAN+U+rVV10 search for the lowest filling of the orbitals (9 atoms, 12 k-points, spin-polarised, light settings): 40 s on 4 vCPUs (Intel Xeon).", "r²SCAN+U+rVV10 single point with band energies, 3 runs (9 atoms, spin-polarised): from 15 s (45 k-points, bands at 14 k-points) to 42 s (144 k-points, bands at 147 k-points) on 16 vCPUs (Intel Xeon), summing to 86 s.", "r²SCAN+U+rVV10+SOC single point with band energies (9 atoms, 45 k-points, bands at 14 k-points): 20 s on 16 vCPUs (Intel Xeon).", "Together these used 2.0 vCPU-hours."]}}